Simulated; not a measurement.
{"material": "amorphous C₄₆Si₂₃H₁₇N₁₄ at 1.939 g/cm³", "family": "covalent amorphous films", "design": {"base": "C", "second": "H", "second_percent": 17, "third": "N", "third_percent": 14, "fourth": "Si", "fourth_percent": 23, "packing": 70}, "nominal_atomic_percent": {"C": 46.0, "H": 17.0, "N": 14.0, "Si": 23.0}, "method": "Learned potentials (NEPs) cooled 6 melts of about 115 atoms (starting temperature 3300 to 4000 K) at 7.2 to 8.8 K/ps, at the design's density. Of several coolings of each, the amorphous one of lowest energy was annealed by the learned potential PET-MAD. The amorphous ones were 6 from NEP89. r²SCAN+rVV10 then relaxed each glass's atoms at 0 K. Springs hindered gas molecules from forming while it was hot, and where there is Si they also hinder any O from bonding to C or H. The density is an input. So fast a quench leaves far more dangling bonds than a real film has, and the composition may really crystallise or unmix. VASP then calculated the cells in r²SCAN+rVV10 at one k-point, without spin. A cell counts as relaxed if no force is over 0.15 eV/Å. A learned potential proposes how the ions follow a strain or a field, and directions in which it slides are pinned. That can leave one cell's modulus a fifth too high. The moduli are Voigt's averages, an upper bound. Neighbours are counted within 0.4 Å of the sum of their covalent radii but not across four-membered rings, and their means are over the atoms other than hydrogen. The mean bond length averages each kind of bond's median, and leaves out bonds to hydrogen. The formation energy is from the elements' crystals and molecules, whose runs had their own cutoff and k-meshes, with no correction. The electrons' responses are plain r²SCAN's. The spectrum is of independent electrons on a finer mesh, with the empty bands raised by HSE06's shift. The index is at 633 nm, from ε∞ in a finite field, with that spectrum's dispersion. A defect's absorption can pull a cell's index below √ε∞.", "check_against_measurements": {"summary": "Against measurements on deposited films, at their measured densities, this method's mean error, and its root-mean-square error in a change, were: Young's modulus 15% high and 31% (9 cases, and 4 with no value); index 31% high and 76% (10 cases, and 7 with no value); dielectric constant κ 4% low and 23% (13 cases, and 1 with no value). Over amorphous materials of all sorts, they were 1% high and 2% for 50 bond lengths, and 1% high and 13% for 53 coordination numbers. The index did no better than predicting no change. No formation energy or thermal conductivity was compared.", "properties": {"Young's modulus": {"bar": "missed, with an error in a change of 31%, against a bar of 22% and 143% for predicting no change", "least_change_taken_as_resolved": "37%"}, "dielectric constant κ": {"bar": "missed, with an error in a change of 23%, against a bar of 15% and 40% for predicting no change", "least_change_taken_as_resolved": "27%"}, "mean bond length": {"bar": "missed, with an error in a change of 2.7% among films, against a bar of 2% and 22% for predicting no change", "least_change_taken_as_resolved": "4%"}, "mean coordination number": {"bar": "missed, with an error in a change of 13% (15% among films), against a bar of 10% and 69% for predicting no change", "least_change_taken_as_resolved": "17%"}}, "failed": {"refractive index": "an error in a change of 76%, against a bar of 3.5% and 18% for predicting no change"}}, "caution": "Some of these results are doubtful; see the notes after them.", "density_g_per_cm3": {"mean": 1.939, "standard_error": 0.0, "cells": 6}, "youngs_modulus_gpa": {"mean": 109.369, "standard_error": 4.582, "cells": 6}, "mean_coordination": {"mean": 3.262, "standard_error": 0.02, "cells": 6}, "mean_bond_length_angstrom": {"mean": 1.697, "standard_error": 0.005, "cells": 6}, "formation_energy_ev_per_atom": {"mean": 0.074, "standard_error": 0.013, "cells": 6}, "pressure_gpa": {"mean": -2.603, "standard_error": 0.747, "cells": 6}, "reuss_lower_bound_on_youngs_modulus_gpa": 96.198, "neighbours": {"C": {"C": {"number": 1.773, "median_distance_angstrom": 1.426}, "H": {"number": 0.325, "median_distance_angstrom": 1.093}, "N": {"number": 0.035, "median_distance_angstrom": 1.326}, "Si": {"number": 0.924, "median_distance_angstrom": 1.875}}, "H": {"C": {"number": 0.88, "median_distance_angstrom": 1.093}, "N": {"number": 0.026, "median_distance_angstrom": 1.017}, "Si": {"number": 0.103, "median_distance_angstrom": 1.485}}, "N": {"C": {"number": 0.113, "median_distance_angstrom": 1.326}, "H": {"number": 0.031, "median_distance_angstrom": 1.017}, "Si": {"number": 2.784, "median_distance_angstrom": 1.754}}, "Si": {"C": {"number": 1.854, "median_distance_angstrom": 1.875}, "H": {"number": 0.076, "median_distance_angstrom": 1.485}, "N": {"number": 1.709, "median_distance_angstrom": 1.754}, "Si": {"number": 0.241, "median_distance_angstrom": 2.378}}}, "notes_on_the_results": {"remarks": ["Cell 1 gave no response to a field. Its gap in r²SCAN is under 0.25 eV, which is too narrow for a finite field.", "Cell 2 gave no response to a field. Its gap in r²SCAN is under 0.25 eV, which is too narrow for a finite field.", "Cell 3 gave no response to a field. Its Born charges missed their sum rule by over 0.1 e an atom, as a stalled run's can, and it is left out.", "Cell 4 gave no response to a field. Its gap in r²SCAN is under 0.25 eV, which is too narrow for a finite field.", "The cells together hold free molecules, which a real film might lose: 1 CH4.", "HSE06's highest filled and lowest empty levels at Γ, which may be a defect's, lie 0.38, 0.26, 0.30, 0.10 eV apart in the cells. It puts the six levels on each side of the gap 0.54 eV further apart, on average, than r²SCAN does."]}, "run_times": ["melt and quenches on learned NEPs in LAMMPS, and an anneal on PET-MAD-S 1.6, 6 runs (112 to 117 atoms): 3,114 to 5,223 s each on 4 vCPUs (AMD EPYC, Intel Xeon).", "r²SCAN+rVV10 relaxation in VASP, 6 runs (112 to 117 atoms): 473 to 1,758 s each on 16 vCPUs (AMD EPYC, Intel Xeon).", "r²SCAN response to a field in VASP, with no result, 3 runs: 85 to 118 s each on 16 vCPUs (AMD EPYC).", "r²SCAN+rVV10 elastic constants in VASP, 6 runs (112 to 117 atoms): 1,174 to 3,823 s each on 16 vCPUs (AMD EPYC).", "HSE06 levels in VASP, 4 runs (112 to 116 atoms): 110 to 753 s each on 16 vCPUs (AMD EPYC, Intel Xeon).", "r²SCAN optical spectrum in VASP, 4 runs (112 to 116 atoms): 414 to 563 s each on 16 vCPUs (AMD EPYC, Intel Xeon).", "r²SCAN response to a field in VASP (112 atoms): 1,799 s on 16 vCPUs (AMD EPYC).", "a step, with no result: 9,985 s on 16 vCPUs (AMD EPYC)."]}